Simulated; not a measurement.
{"formula": "AgTeO3", "space_group": "P2_1/m", "property": "band gap under pressure", "method": {"name": "r²SCAN, from cells of slightly less and more volume with the shape and atoms relaxed, at 0 K", "program": "dft", "known_error": "In our tests of r²SCAN on nine mostly stiff crystals without moments, the gap's dE/d ln V was on average 1.0 eV from the measured one and its dE/dP 7 meV per GPa, though a soft crystal's error per GPa can be many times that."}, "notes": ["The slopes leave out spin–orbit coupling, which can change them.", "The remaining notes are on the crystal's structure and ground state.", "r²SCAN puts Cu's and Ag's filled d levels too high, so such a compound's gap is typically 0.8 to 1.5 eV too narrow, and can close."], "caution": "Some of these results are doubtful; see the notes after them.", "values": {"gap_slope_with_pressure_meV_per_GPa": 13.7, "gap_slope_with_log_volume_eV": -1.07, "least_direct_gap_slope_with_log_volume_eV": -0.96, "hydrostatic_bulk_modulus_GPa": 77.9}, "structure": {"cell": {"a": 5.484, "b": 7.414, "c": 6.94, "beta": 101.42}, "sites": [["Ag", "2a", 0, 0, 0], ["Ag", "2e", 0.4301, 0.25, 0.1775], ["Te", "2c", 0, 0, 0.5], ["Te", "2e", 0.5171, 0.25, 0.6816], ["O", "2e", 0.6614, 0.25, 0.9448], ["O", "2e", 0.9021, 0.25, 0.4367], ["O", "4f", 0.2271, 0.0108, 0.3253], ["O", "4f", 0.2626, 0.0639, 0.7224]], "relaxed_in": "r²SCAN", "starting_structure": "a calculated one from the Materials Project"}, "ground_state": {"method": "r²SCAN", "program": "dft", "energy_above_hull_meV_per_atom": 0, "band_gap_eV": 1.72, "band_gap_with_spin_orbit_eV": 1.7, "magnetic_order": "none"}, "notes_on_the_results": {"notes": ["With 2% less and more volume (steps of 0.02 in ln V), and the shape and atoms relaxed, the pressure changes by +1.67 and −1.45 GPa, which is a bulk modulus of 77.9 GPa. Each 1% of volume changes a by 0.49%, b by 0.16% and c by 0.31%, and the angles too.", "The r²SCAN gap changes by +23 meV when squeezed and by −20 meV when stretched, so dE/d ln V is −1.07 eV and dE/dP is 13.7 meV per GPa.", "The least direct gap changes by +20 meV when squeezed and by −19 meV when stretched, so its dE/d ln V is −0.96 eV and its dE/dP is 12.3 meV per GPa.", "A slope of under 1 eV in the volume is within the method's error, so even its sign is unsure."]}, "run_times": {"this_property": ["r²SCAN relaxation in a fixed cell, 7 runs (20 atoms, 144 k-points): from 20 s (2 steps) to 48 s (8 steps) on 16 vCPUs (AMD EPYC), summing to 4.0 min.", "r²SCAN single point with band energies, 3 runs (20 atoms, bands at 63 k-points): from 10 s (36 k-points) to 12 s (45 k-points) on 16 vCPUs (AMD EPYC), summing to 33 s.", "Together these used 72 vCPU-minutes."]}}